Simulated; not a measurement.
{"formula": "NaCuTe", "space_group": "P4/nmm", "property": "dielectric response", "method": {"name": "r²SCAN perturbation theory, at 0 K", "program": "dft", "known_error": "In our tests against measurements, in r²SCAN, electronic permittivities over 5, in transition metals' compounds, were typically 16% too high (12 crystals)."}, "notes": ["In our tests on crystals that have gaps under 1.5 eV and no Pb or Bi, the electronic permittivity was up to 40% off.", "Our six compounds of Cu had electronic permittivities 15 to 38% too high.", "The indices and the reflectance, at normal incidence, hold well below the gap and above the vibrations, and the polarisability is by Clausius and Mossotti's relation. A single permittivity is a mean over directions, and the single index and the reflectance follow from the mean electronic permittivity. The principal indices are listed lowest first, and the birefringence is their spread.", "Tensors have x along a and y in the plane of a and b, and a Born tensor is that of the atom at its site's listed position, with a row for each direction of the field.", "The listed frequencies are harmonic, at Γ and transverse, with each degenerate set given once, and a negative one is imaginary. Stability away from Γ wasn't calculated.", "The values leave out spin–orbit coupling.", "The remaining notes are on the crystal's structure and ground state.", "A real form can lie above another if it is made at high pressure or temperature. DFT can also misrank two forms, as r²SCAN puts rutile above anatase, and hcp Co above bcc.", "r²SCAN puts Cu's and Ag's filled d levels too high, so such a compound's gap is typically 0.6 to 1.1 eV too narrow, and can close.", "With spin–orbit coupling a gap in r²SCAN is usually too narrow, so it needn't be nearer the real one than the gap without."], "caution": "Some of these results are doubtful; see the notes after them.", "structure": {"origin_choice": 2, "cell": {"a": 4.361, "c": 7.106}, "sites": [["Na", "2c", 0.25, 0.25, 0.3261], ["Cu", "2a", 0.75, 0.25, 0], ["Te", "2c", 0.25, 0.25, 0.7781]], "relaxed_in": "r²SCAN", "starting_structure": "a measured one from the Crystallography Open Database"}, "values": {"static_permittivity": null, "electronic_permittivity": 7.49, "ionic_permittivity": null, "refractive_index": 2.74, "principal_refractive_indices": [2.544, 2.829, 2.829], "birefringence": 0.285, "reflectance_below_the_gap": 0.216, "electronic_polarisability_Å3_per_formula_unit": 11.0, "static_permittivity_tensor": null, "electronic_permittivity_tensor": [[8.0, 0, 0], [0, 8.0, 0], [0, 0, 6.47]], "born_charges_e": [{"site": "Na", "mean": 1.2, "tensor": [[1.13, 0, 0], [0, 1.13, 0], [0, 0, 1.32]]}, {"site": "Cu", "mean": 1.0, "tensor": [[1.17, 0, 0], [0, 1.17, 0], [0, 0, 0.67]]}, {"site": "Te", "mean": -2.2, "tensor": [[-2.3, 0, 0], [0, -2.3, 0], [0, 0, -1.98]]}], "infrared_active_frequencies_cm-1": [96, 120, 146, 154], "permittivity_that_each_adds": null, "other_optical_frequencies_cm-1": [-27, 102, 106, 123, 151, 166], "highest_polar_longitudinal_frequency_cm-1": 182}, "ground_state": {"method": "r²SCAN", "program": "dft", "energy_above_hull_meV_per_atom": 34, "magnetic_order": "none"}, "notes_on_the_results": {"notes": ["The least direct gap is only 1.23 eV in r²SCAN, whose gaps are usually too narrow, so the electronic permittivity and the figures that grow with it may be too large. In our tests r²SCAN's ε∞ was 7% above measurement in GaAs, but 29% in Cu₂O, whose band edge has d states.", "The static permittivity is too unsure to count as a result. A vibration at Γ is imaginary, at 27i cm⁻¹, so in r²SCAN the crystal would distort, unless zero-point motion or heat holds it. The ions' response holds only at a minimum. Moving the atoms along the vibration at 27i cm⁻¹ would lower the space group to C2/m or P2_1/m, or further, depending on how its components are combined. As calculated, the static permittivity would be 13.0 in the plane of a and b and 11.8 along c, with a mean of 12.6.", "The lowest optical vibration's kinetic energy is 61% Cu and 37% Te, and the highest one's 75% Na and 20% Te.", "The structure's symmetry forbids piezoelectricity.", "The remaining notes are on the crystal's structure and ground state.", "Another structure of this formula, one built by analogy with a form of KCuTe, in space group P6_3/mmc, lies 16 meV per atom below the crystal."]}, "run_times": {"this_property": ["r²SCAN DFPT Γ-point phonons, permittivity and Born charges with their ground state (6 atoms, 150 k-points, 700-point k-mesh for the density and further k-points of its own for the field's response): 50 s on 16 vCPUs (Intel Xeon)."]}}